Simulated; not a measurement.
{"material": "amorphous SiO₂/largely crystalline HfO₂ with an oxide layer of 75% Po and 25% Ta", "family": "dipole layers between amorphous silica and largely crystalline hafnia", "design": {"dopant": "Po", "codopant": "Ta", "share": 25}, "added_cations_1e14_per_cm2": {"Po": 5.44, "Ta": 1.81}, "method": "Learned potentials made this structure. NEP89 quenched the two films, and PET-MAD relaxed them, and then, with every mass set to 25 u, melted the middle of the stack at 5000 K, held it at 3200 K for 4.5 ps, cooled it to 1400 K in 9 ps and then to 100 K, and relaxed it. r²SCAN at 500 eV (PAW, Γ point, dipole correction) then relaxed it for up to 12 steps, towards 0.12 eV/Å. Atoms tagged 0 stayed where the potentials put them, and those tagged 2 moved as one body. The undoped stacks' and crystalline oxides' values were calculated beforehand in the DFT code, with the same PAW files. A threshold shift is the vacuum step of a blank, which is the same stack with a layer of HfO₂, less this stack's.", "check_against_measurements": "This method missed its check: for six elements, differences between mean shifts were 0.32 V off, where 0.25 was allowed and predicting no change gives 0.44. That supports a large change's direction, and not its size. The other quantities are unchecked. No measured shift was compared for Po.", "limits": "There is no silicon channel, gate metal or fixed charge, and the layer was put at the interface by hand. The potentials have no explicit long-range electrostatics. PET-MAD's energies favour large dipoles more than r²SCAN's do, so it probably exaggerates differences between layers. The slab's free faces can set its gap. The melt's height is fixed by an assumed volume for each oxide, which the added thickness mostly repeats.", "note": "This is one small glass. Its step scatters from glass to glass by 0.6 to 1.2 V, depending on the layer, so only the mean of many is a prediction. A state's shares are as the DFT code divides it among the atoms, and another division would give other shares.", "zero_of_the_shifts": "The blank only adds HfO₂ to HfO₂, which should shift nothing, yet its vacuum step lies 0.26 ± 0.05 V from that of the stack with no layer, for an unknown cause. So the zero of these shifts is unsure by about that much, and those from the blank were mostly more negative than the measured ones.", "threshold_shift_of_all_cells_V": {"mean": -0.857, "standard_error": 0.063, "cells": 126, "mean_from_the_stack_with_no_layer": -0.587}, "r2SCAN": {"vacuum_step_hafnia_less_silica_eV": 0.887, "slab_gap_eV": 1.33, "highest_filled_state_shares": {"O": 0.96, "Si": 0.0, "Hf": 0.04, "Ta": 0.0, "Po": 0.0}, "lowest_empty_state_shares": {"O": 0.48, "Si": 0.03, "Hf": 0.01, "Ta": 0.03, "Po": 0.45}, "threshold_shift_V": -2.177, "largest_force_left_eV_per_angstrom": 0.05, "dopants": {"Po": {"effective_coordination_number": 3.37, "oxygen_bond_angstrom": 2.071, "share_of_its_oxygens_on_Si": 0.38, "share_of_its_oxygens_on_Hf": 0.62}, "Ta": {"effective_coordination_number": 5.21, "oxygen_bond_angstrom": 1.965, "share_of_its_oxygens_on_Si": 0.25, "share_of_its_oxygens_on_Hf": 0.75}}, "Si_O_Si_bridges": 42, "oxygens_on_one_Si": 13, "O_O_bonds": 0}, "structure_from_the_learned_potentials": {"cell_angstrom": [10.5, 10.5, 30.0], "elements": "O Si O Si O O O Si Si Si Si O O O O O O O Si O O O O O O O O Si Si O O O Si Si Si Si O O O O O Si O Si Si O O Si O O O Si Si Si O O Si O O O O O O O O O O Si Si O O Si O O O Hf Hf O O O O Hf Hf O O Hf O O O Hf Hf O Hf O O O O O O Hf Hf Hf O Hf Hf O O O O O O O O O Hf Hf Hf O O O O Hf Hf O O O Hf O O Hf O Hf Hf O Hf O O O O Hf O O O O O O O O O Ta O O O O Po Po O Ta Po O O O Po O O O Po O Po", "tags": "0001110010001000011100110010001011000011000011100001111111001111101111101221112211222212211111211122221112111111111222212222221111212121221222221111111111111111111111111", "positions_angstrom": [[5.39, 8.342, 5.952], [2.246, 3.444, 6.036], [2.34, 6.485, 8.02], [2.172, 8.754, 11.724], [9.084, 5.233, 10.805], [5.957, 9.053, 13.344], [1.194, 2.421, 5.318], [0.856, 8.887, 6.534], [7.718, 4.465, 10.195], [4.861, 2.137, 6.65], [2.404, 6.354, 6.39], [0.125, 1.775, 7.643], [1.065, 7.946, 12.627], [1.341, 10.381, 6.096], [5.27, 7.155, 8.267], [6.27, 3.005, 6.662], [5.158, 4.375, 8.51], [3.132, 3.732, 10.118], [1.591, 3.062, 16.748], [4.211, 6.705, 14.694], [3.773, 2.955, 5.743], [7.704, 4.504, 8.546], [6.988, 0.05, 15.086], [4.034, 5.787, 11.569], [3.962, 6.274, 6.022], [1.108, 8.76, 8.132], [2.393, 8.008, 10.3], [6.443, 4.4, 7.515], [5.823, 9.786, 6.565], [7.312, 9.922, 5.976], [1.118, 8.108, 16.388], [1.628, 7.661, 5.796], [5.544, 6.415, 11.426], [6.518, 1.64, 11.135], [0.986, 2.712, 8.623], [5.941, 8.342, 9.123], [6.418, 5.698, 6.523], [5.719, 9.681, 8.194], [1.66, 10.271, 11.48], [5.387, 0.217, 11.285], [4.353, 1.982, 8.201], [0.433, 1.247, 6.14], [5.031, 0.62, 6.092], [8.786, 10.09, 6.529], [0.459, 0.743, 10.967], [5.398, 7.845, 10.628], [3.546, 8.986, 12.507], [1.553, 7.498, 9.033], [9.752, 8.802, 6.266], [9.444, 0.815, 5.677], [1.853, 4.984, 5.7], [2.875, 4.638, 11.465], [0.099, 5.212, 10.202], [4.859, 9.982, 12.587], [0.237, 3.904, 16.46], [1.421, 1.569, 17.352], [6.228, 9.064, 14.958], [5.295, 2.58, 10.578], [0.121, 3.906, 9.27], [8.699, 10.322, 8.145], [7.54, 8.617, 9.63], [6.499, 5.462, 10.556], [5.362, 3.678, 13.909], [0.226, 6.682, 9.507], [1.204, 1.651, 9.849], [2.088, 3.343, 7.634], [1.337, 5.182, 11.25], [8.321, 10.073, 9.65], [4.469, 3.152, 9.349], [7.637, 3.076, 10.955], [6.886, 1.573, 12.763], [5.295, 6.881, 6.665], [6.088, 9.804, 18.36], [7.724, 0.607, 24.678], [7.396, 9.357, 22.865], [10.144, 6.064, 20.509], [2.491, 4.718, 19.574], [0.179, 1.656, 12.304], [10.164, 0.612, 24.627], [4.867, 9.364, 22.668], [4.831, 9.345, 15.729], [6.012, 6.447, 16.898], [1.033, 4.107, 23.153], [2.473, 4.106, 24.68], [4.914, 7.612, 24.627], [8.869, 5.857, 24.253], [4.921, 4.588, 16.342], [7.724, 4.107, 24.682], [2.146, 2.357, 22.866], [6.067, 5.757, 20.073], [4.646, 0.267, 17.564], [0.146, 2.624, 19.447], [3.242, 7.928, 16.023], [8.584, 10.307, 20.158], [2.474, 0.606, 24.68], [7.376, 5.179, 15.743], [2.53, 3.797, 17.813], [4.209, 7.16, 17.432], [7.396, 2.358, 22.866], [3.618, 5.856, 24.254], [3.619, 9.356, 24.253], [6.283, 4.109, 23.155], [6.438, 4.874, 18.275], [6.5, 3.257, 17.128], [7.184, 8.879, 19.738], [2.146, 9.357, 22.865], [8.161, 2.689, 18.094], [3.664, 0.685, 19.32], [9.234, 6.274, 13.772], [1.053, 4.645, 20.958], [2.838, 3.931, 12.93], [3.07, 2.89, 20.334], [2.121, 5.865, 15.81], [6.349, 7.578, 21.027], [1.739, 1.363, 19.517], [1.032, 0.607, 23.154], [8.87, 2.358, 24.255], [10.164, 4.112, 24.624], [10.118, 2.364, 22.669], [6.014, 0.747, 20.983], [7.724, 7.607, 24.679], [1.033, 7.607, 23.152], [8.869, 9.357, 24.254], [2.473, 7.606, 24.678], [10.117, 9.366, 22.668], [10.117, 5.866, 22.668], [10.289, 9.358, 20.523], [6.917, 7.8, 15.629], [9.108, 9.203, 13.798], [3.722, 4.828, 14.835], [2.146, 5.856, 22.865], [0.893, 10.088, 16.856], [6.283, 7.607, 23.154], [5.519, 2.25, 18.626], [6.282, 0.607, 23.153], [9.04, 7.768, 19.918], [7.396, 5.856, 22.867], [10.164, 7.612, 24.624], [0.999, 0.487, 21.09], [3.618, 2.356, 24.255], [4.868, 2.363, 22.671], [4.914, 4.111, 24.626], [4.914, 0.609, 24.626], [4.867, 5.866, 22.67], [4.413, 0.732, 13.639], [0.907, 0.568, 14.82], [2.902, 9.844, 16.956], [0.828, 5.908, 18.655], [4.14, 5.687, 19.839], [4.952, 2.148, 20.436], [7.484, 2.566, 15.255], [0.853, 7.641, 21.043], [9.74, 10.19, 10.548], [6.361, 6.43, 12.874], [8.734, 2.661, 20.028], [9.492, 7.791, 12.469], [5.152, 1.757, 16.179], [5.877, 1.908, 14.366], [8.984, 0.636, 14.651], [6.005, 3.788, 20.876], [8.605, 4.764, 20.217], [9.416, 10.404, 16.424], [0.294, 6.039, 16.659], [0.744, 10.027, 18.819], [6.78, 7.207, 18.585], [2.412, 2.977, 15.281], [2.019, 1.709, 13.551], [7.453, 0.794, 10.121], [7.512, 4.902, 13.778]]}, "structure_after_r2SCAN": {"cell_angstrom": [10.5, 10.5, 30.0], "elements": "O Si O Si O O O Si Si Si Si O O O O O O O Si O O O O O O O O Si Si O O O Si Si Si Si O O O O O Si O Si Si O O Si O O O Si Si Si O O Si O O O O O O O O O O Si Si O O Si O O O Hf Hf O O O O Hf Hf O O Hf O O O Hf Hf O Hf O O O O O O Hf Hf Hf O Hf Hf O O O O O O O O O Hf Hf Hf O O O O Hf Hf O O O Hf O O Hf O Hf Hf O Hf O O O O Hf O O O O O O O O O Ta O O O O Po Po O Ta Po O O O Po O O O Po O Po", "tags": "0001110010001000011100110010001011000011000011100001111111001111101111101221112211222212211111211122221112111111111222212222221111212121221222221111111111111111111111111", "positions_angstrom": [[5.39, 8.342, 5.952], [2.246, 3.444, 6.036], [2.34, 6.485, 8.02], [2.068, 8.787, 11.73], [9.075, 5.244, 10.788], [5.895, 9.168, 13.228], [1.194, 2.421, 5.318], [0.856, 8.887, 6.534], [7.697, 4.505, 10.196], [4.861, 2.137, 6.65], [2.404, 6.354, 6.39], [0.125, 1.775, 7.643], [0.951, 7.97, 12.61], [1.341, 10.381, 6.096], [5.27, 7.155, 8.267], [6.27, 3.005, 6.662], [5.158, 4.375, 8.51], [3.07, 3.754, 10.043], [1.295, 3.203, 16.587], [3.86, 6.841, 14.391], [3.773, 2.955, 5.743], [7.704, 4.504, 8.546], [6.793, 0.171, 15.024], [4.011, 5.802, 11.46], [3.962, 6.274, 6.022], [1.108, 8.76, 8.132], [2.338, 8.031, 10.318], [6.443, 4.4, 7.515], [5.823, 9.786, 6.565], [7.312, 9.922, 5.976], [0.86, 8.227, 16.194], [1.628, 7.661, 5.796], [5.506, 6.456, 11.405], [6.443, 1.67, 11.097], [0.986, 2.712, 8.623], [5.941, 8.342, 9.123], [6.418, 5.698, 6.523], [5.719, 9.681, 8.194], [1.522, 10.296, 11.517], [5.31, 0.248, 11.16], [4.353, 1.982, 8.201], [0.433, 1.247, 6.14], [5.031, 0.62, 6.092], [8.786, 10.09, 6.529], [0.38, 0.81, 10.966], [5.354, 7.887, 10.61], [3.459, 9.065, 12.462], [1.553, 7.498, 9.033], [9.752, 8.802, 6.266], [9.444, 0.815, 5.677], [1.853, 4.984, 5.7], [2.847, 4.668, 11.391], [0.079, 5.231, 10.174], [4.766, 10.065, 12.488], [-0.057, 4.016, 16.204], [1.174, 1.705, 17.186], [6.022, 9.185, 14.865], [5.216, 2.642, 10.603], [0.121, 3.906, 9.27], [8.699, 10.322, 8.145], [7.52, 8.658, 9.66], [6.513, 5.55, 10.53], [5.324, 3.828, 13.77], [0.202, 6.69, 9.458], [1.199, 1.641, 9.836], [2.088, 3.343, 7.634], [1.322, 5.237, 11.209], [8.26, 10.139, 9.641], [4.43, 3.17, 9.331], [7.566, 3.121, 10.957], [6.795, 1.568, 12.714], [5.295, 6.881, 6.665], [5.79, 10.012, 18.189], [7.338, 0.862, 24.526], [7.01, 9.612, 22.712], [9.75, 6.288, 20.412], [2.057, 4.891, 19.411], [0.121, 1.793, 12.244], [9.778, 0.867, 24.475], [4.481, 9.618, 22.516], [4.562, 9.451, 15.481], [5.784, 6.604, 16.828], [0.647, 4.362, 23.001], [2.087, 4.36, 24.528], [4.528, 7.866, 24.474], [8.483, 6.112, 24.101], [4.744, 4.776, 16.13], [7.338, 4.362, 24.53], [1.76, 2.612, 22.713], [5.548, 6.027, 20.012], [4.336, 0.5, 17.524], [-0.097, 2.874, 19.218], [2.986, 8.069, 15.801], [8.253, 10.539, 19.959], [2.088, 0.861, 24.527], [7.256, 5.318, 15.758], [2.212, 4.013, 17.609], [3.945, 7.269, 17.184], [7.01, 2.613, 22.714], [3.232, 6.111, 24.102], [3.233, 9.61, 24.101], [5.897, 4.363, 23.002], [6.071, 5.051, 18.236], [6.239, 3.433, 17.138], [6.834, 9.107, 19.652], [1.76, 9.612, 22.713], [7.847, 2.833, 18.07], [3.349, 0.849, 19.253], [9.157, 6.371, 13.794], [0.662, 4.864, 20.815], [2.814, 3.946, 12.832], [2.696, 3.086, 20.157], [1.857, 5.974, 15.624], [5.898, 7.844, 20.896], [1.41, 1.524, 19.375], [0.646, 0.862, 23.002], [8.484, 2.612, 24.103], [9.778, 4.367, 24.471], [9.732, 2.619, 22.517], [5.67, 0.993, 20.825], [7.338, 7.862, 24.527], [0.648, 7.862, 22.999], [8.483, 9.612, 24.102], [2.087, 7.86, 24.525], [9.732, 9.621, 22.516], [9.731, 6.121, 22.516], [9.936, 9.568, 20.397], [6.716, 7.937, 15.553], [9.018, 9.329, 13.72], [3.474, 4.977, 14.698], [1.76, 6.11, 22.713], [0.684, 10.176, 16.75], [5.897, 7.862, 23.001], [5.105, 2.447, 18.482], [5.897, 0.861, 23.001], [8.62, 7.974, 19.843], [7.01, 6.111, 22.715], [9.779, 7.867, 24.472], [0.559, 0.756, 20.928], [3.233, 2.611, 24.103], [4.482, 2.618, 22.519], [4.528, 4.366, 24.474], [4.528, 0.863, 24.473], [4.481, 6.12, 22.518], [4.284, 0.865, 13.465], [0.796, 0.564, 14.682], [2.682, 9.974, 16.831], [0.449, 6.074, 18.464], [3.655, 5.945, 19.668], [4.58, 2.396, 20.364], [7.344, 2.688, 15.145], [0.482, 7.861, 20.876], [9.636, 10.289, 10.57], [6.28, 6.483, 12.863], [8.548, 2.834, 19.972], [9.383, 7.851, 12.497], [4.921, 1.907, 16.019], [5.725, 2.043, 14.291], [8.754, 0.746, 14.594], [5.59, 4.047, 20.735], [8.328, 4.876, 20.104], [9.202, 10.587, 16.355], [0.033, 6.143, 16.461], [0.48, 10.154, 18.695], [6.389, 7.406, 18.52], [2.154, 3.084, 15.133], [1.918, 1.731, 13.514], [7.365, 0.878, 10.018], [7.366, 4.966, 13.83]]}, "run_times": ["melt and quench of 2 cells with the learned potential PET-MAD, 64 runs (169 atoms): 2,143 to 4,948 s each on 4 vCPUs (AMD EPYC, Intel Xeon).", "r²SCAN relaxation, 128 runs (169 atoms): 543 to 2,041 s each on 16 vCPUs (AMD EPYC, Intel Xeon).", "HSE06 single point, 4 runs (169 atoms): 779 to 1,603 s each on 16 vCPUs (AMD EPYC)."]}